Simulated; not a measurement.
{"formula": "Mn2Si4O11", "space_group": "P-1", "property": "electric field gradients and quadrupole couplings", "method": {"name": "r²SCAN+U (U = 1.7 eV on Mn)", "program": "dft", "known_error": "In our tests on 74 crystals, none a known magnet or with a U, 83 quadrupole couplings lay typically 10% from the measured ones, but small ones can be far off, and in four salts with nearly degenerate d orbitals Fe's Mössbauer splittings were mostly 1.6 to 3 times too large."}, "notes": ["The gradients are for atoms at rest. Vzz is the tensor's principal value of largest size. A coupling is the size of eQVzz/h, for the isotope's tabulated quadrupole moment Q (Stone, IAEA, INDC(NDS)-0833, 2021). A site's number counts its element's sites in the structure's order.", "The gradients are those of the magnetic state, whose order, uneven filling of the orbitals or slight distortion can give a site a gradient or an asymmetry that the structure's symmetry forbids. Where it makes a site's atoms differ, the largest is given. An NQR line leaves out the hyperfine field of that order, which would split it.", "The remaining notes are on the crystal's structure and ground state.", "In our tests on oxides, the gap in r²SCAN with a U missed measured ones by 0.5 eV on average, and was about as often too wide as too narrow.", "r²SCAN+U can choose the wrong magnetic order, or give one to a crystal that really has none."], "caution": "Some of these results are doubtful; see the notes after them.", "values": {"sites": {"Mn1": {"Vzz_1e21_V_per_m2": 2.23, "asymmetry": 0.96, "Vzz_axis": "at 87° to its shortest bond (to O)", "isotope": "55Mn", "quadrupole_coupling_size_MHz": 17.8, "highest_NQR_line_MHz": 4.73}, "Mn2": {"Vzz_1e21_V_per_m2": -3.88, "asymmetry": 0.65, "Vzz_axis": "towards a neighbouring O", "isotope": "55Mn", "quadrupole_coupling_size_MHz": 31.0, "highest_NQR_line_MHz": 8.69}, "Si1": {"Vzz_1e21_V_per_m2": 2.41, "asymmetry": 0.15}, "Si2": {"Vzz_1e21_V_per_m2": -2.02, "asymmetry": 0.22}, "Si3": {"Vzz_1e21_V_per_m2": -2.01, "asymmetry": 0.73}, "Si4": {"Vzz_1e21_V_per_m2": 2.3, "asymmetry": 0.72}, "O1": {"Vzz_1e21_V_per_m2": 8.19, "asymmetry": 0.32, "isotope": "17O", "quadrupole_coupling_size_MHz": 5.07, "highest_NQR_line_MHz": 1.49}, "O2": {"Vzz_1e21_V_per_m2": 8.11, "asymmetry": 0.41, "isotope": "17O", "quadrupole_coupling_size_MHz": 5.02, "highest_NQR_line_MHz": 1.46}, "O3": {"Vzz_1e21_V_per_m2": -5.39, "asymmetry": 0.6, "isotope": "17O", "quadrupole_coupling_size_MHz": 3.33, "highest_NQR_line_MHz": 0.943}, "O4": {"Vzz_1e21_V_per_m2": -7.1, "asymmetry": 0.7, "isotope": "17O", "quadrupole_coupling_size_MHz": 4.4, "highest_NQR_line_MHz": 1.22}, "O5": {"Vzz_1e21_V_per_m2": 9.31, "asymmetry": 0.26, "isotope": "17O", "quadrupole_coupling_size_MHz": 5.76, "highest_NQR_line_MHz": 1.71}, "O6": {"Vzz_1e21_V_per_m2": 9.09, "asymmetry": 0.38, "isotope": "17O", "quadrupole_coupling_size_MHz": 5.63, "highest_NQR_line_MHz": 1.64}, "O7": {"Vzz_1e21_V_per_m2": 8.65, "asymmetry": 0.48, "isotope": "17O", "quadrupole_coupling_size_MHz": 5.36, "highest_NQR_line_MHz": 1.54}, "O8": {"Vzz_1e21_V_per_m2": -7.33, "asymmetry": 0.78, "isotope": "17O", "quadrupole_coupling_size_MHz": 4.54, "highest_NQR_line_MHz": 1.24}, "O9": {"Vzz_1e21_V_per_m2": 7.94, "asymmetry": 0.34, "isotope": "17O", "quadrupole_coupling_size_MHz": 4.91, "highest_NQR_line_MHz": 1.44}, "O10": {"Vzz_1e21_V_per_m2": 8.75, "asymmetry": 0.33, "isotope": "17O", "quadrupole_coupling_size_MHz": 5.42, "highest_NQR_line_MHz": 1.59}, "O11": {"Vzz_1e21_V_per_m2": -5.93, "asymmetry": 0.45, "isotope": "17O", "quadrupole_coupling_size_MHz": 3.67, "highest_NQR_line_MHz": 1.06}}}, "structure": {"cell": {"a": 7.099, "b": 7.491, "c": 8.339, "alpha": 97.35, "beta": 104.09, "gamma": 110.37}, "sites": [["Mn", "2i", 0.1339, 0.3731, 0.1092], ["Mn", "2i", 0.3542, 0.6256, 0.8913], ["Si", "2i", 0.0584, 0.7991, 0.2879], ["Si", "2i", 0.2189, 0.0176, 0.8897], ["Si", "2i", 0.2283, 0.3778, 0.521], ["Si", "2i", 0.4867, 0.7956, 0.294], ["O", "2i", 0.0018, 0.9697, 0.2116], ["O", "2i", 0.0095, 0.233, 0.5455], ["O", "2i", 0.0795, 0.4016, 0.8695], ["O", "2i", 0.1556, 0.8047, 0.9365], ["O", "2i", 0.1915, 0.4252, 0.3378], ["O", "2i", 0.3067, 0.8561, 0.3363], ["O", "2i", 0.3224, 0.5776, 0.6671], ["O", "2i", 0.3459, 0.2105, 0.0479], ["O", "2i", 0.3675, 0.0256, 0.7687], ["O", "2i", 0.3815, 0.257, 0.5479], ["O", "2i", 0.3849, 0.6057, 0.1281]], "relaxed_in": "r²SCAN+U (U = 1.7 eV on Mn)", "starting_structure": "a calculated one from the Materials Project"}, "ground_state": {"method": "r²SCAN+U", "program": "dft", "energy_above_hull_meV_per_atom": 80, "magnetic_order": "ferrimagnetic"}, "notes_on_the_results": {"notes": ["By Löwdin's projections, Mn1's d orbitals hold 4.98 electrons, and dxy + dx²−y² − (dxz + dyz)/2 − dz² is −0.30, with z along the axis of Vzz; Mn2's d orbitals hold 4.99 electrons, and dxy + dx²−y² − (dxz + dyz)/2 − dz² is +0.21, with z along the axis of Vzz. These counts move charge from anions to cations, so they compare only between sites with like neighbours, and to about 0.03 electron. A positive imbalance makes Vzz more positive, but uneven p orbitals, which aren't counted, often outweigh it.", "Where the asymmetry is near 1, Vzz's sign and axis say little.", "The remaining notes are on the crystal's structure and ground state.", "Its opposed Mn moments are equal, as in an antiferromagnet, and it counts as ferrimagnetic only because no symmetry relates their sites.", "The electrons with a U may settle in several states, and this is the lowest that a search found in this cell."]}, "run_times": {"this_property": ["r²SCAN+U single point with electric field gradients (34 atoms, 96 k-points, spin-polarised): 53 s on 16 vCPUs (Intel Xeon).", "r²SCAN+U single point (34 atoms, 96 k-points, spin-polarised): 76 s on 16 vCPUs (AMD EPYC).", "Together these used 34 vCPU-minutes."]}}